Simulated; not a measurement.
{"formula": "BaZn2P2", "space_group": "Pnma", "property": "spin–orbit splittings at the band edges", "method": {"name": "r²SCAN with spin–orbit coupling", "program": "dft", "known_error": "In our tests on 11 semiconductors with no atom heavier than tellurium, r²SCAN's split-off energies were typically 5% under the measured ones (in Carrier and Wei, arXiv:cond-mat/0403409), while its gaps are usually too narrow, and its spin splittings have had only one test against measurement (Sakano et al., arXiv:1205.3005)."}, "notes": ["The bands, and so the gap, were made self-consistent with spin–orbit coupling, with no atom moved.", "The crystal has an inversion, which with time reversal keeps every level twofold, so no band's spins are split."], "caution": "The crystal's structure or ground state is in some doubt; see the notes after the results.", "structure": {"cell": {"a": 9.752, "b": 4.117, "c": 10.551}, "sites": [["Ba", "4c", 0.2469, 0.25, 0.1724], ["Zn", "4c", 0.0471, 0.25, 0.8828], ["Zn", "4c", 0.0996, 0.25, 0.4483], ["P", "4c", 0.3511, 0.25, 0.4587], ["P", "4c", 0.4799, 0.25, 0.8418]], "relaxed_in": "r²SCAN", "starting_structure": "a calculated one from the Open Quantum Materials Database"}, "values": {"r²SCAN_gap_without_the_coupling_eV": 0.62, "r²SCAN_gap_with_the_coupling_eV": 0.61, "valence_top_at": "Γ", "conduction_bottom_at": "Γ", "valence_spin_splitting_meV": 0, "valence_spin_splitting_coefficient_α_eV_Å": 0, "conduction_spin_splitting_meV": 0, "conduction_spin_splitting_coefficient_α_eV_Å": 0}, "ground_state": {"method": "r²SCAN", "program": "dft", "energy_above_hull_meV_per_atom": 0, "magnetic_order": "none"}, "notes_on_the_results": {"notes": ["Without the coupling, neither edge is a threefold level that lies clear of the other bands, so no split-off energy is given.", "The remaining notes are on the crystal's structure and ground state.", "Only estimates put some other structures of this formula higher, so one may still be lower. They rest partly on a stored DFT result in the DFT code's r²SCAN+rVV10, shifted by a fit to the scale of the DFT code's r²SCAN, and partly on a structure that a learned potential relaxed, and DFT didn't.", "At its size, the gap in r²SCAN is typically 20 to 40% too narrow, by our tests, and can be under half the real one."]}, "run_times": {"this_property": ["r²SCAN+SOC single point with band energies (20 atoms, 40 k-points, with a search for the band edges over many further k-points): 24 s on 16 vCPUs (AMD EPYC)."]}}